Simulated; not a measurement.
{"formula": "UO2(H3PO2)(H2PO2)2", "space_group": "P2_12_12_1", "property": "relaxed structure and formation energy", "method": {"name": "r²SCAN", "program": "dft", "known_error": "On compounds of Pa to Cm in our tests, with or without rVV10, it missed over 50 measured formation enthalpies by 0.07 to 0.08 eV per atom and 147 volumes by 2.2% on average. Its competing phases and elements may have used any of our builds. Put on one zero, their energies agreed within 0.13 meV per atom in nine of ten, but about one magnetic run in fifty ended in another state."}, "notes": ["The values with spin–orbit coupling rest on a further run, with no atom moved. All the others leave it out. With Pa to Cm we haven't tested the coupling's effect on the formation energy against measurement, and it can differ much between functionals and between programs.", "The hull is built from a list of measured and predicted phases of these elements, in the same method. Most of those were relaxed by a learned potential and then loosely by DFT, which in a few left the potential's cell as it was.", "In our tests the cohesive energies of Th to Cm missed by up to 1 eV per atom.", "The formation energy leaves out zero-point energy, which matters with so much hydrogen.", "A label such as H1 counts that element's sites, in the structure's order.", "Our list of phases has no other structure of this formula, so none was compared.", "Uranium has no stable isotope, so this crystal is radioactive.", "Where empty 5f levels set the gap, that in r²SCAN can be far narrower than a hybrid functional's, and we haven't tested it against measurement.", "With spin–orbit coupling a gap in r²SCAN is usually too narrow, so it needn't be nearer the real one than the gap without."], "caution": "Some of these results are doubtful; see the notes after them.", "structure": {"cell": {"a": 7.157, "b": 7.18, "c": 17.612}, "sites": [["U", "4a", 0.1936, 0.0243, 0.3772], ["H", "4a", -0.0001, 0.574, 0.3982], ["H", "4a", 0.0887, 0.9332, 0.5582], ["H", "4a", 0.1027, 0.6791, 0.7019], ["H", "4a", 0.2155, 0.2763, 0.5631], ["H", "4a", 0.2266, 0.4936, 0.2818], ["H", "4a", 0.2238, 0.8062, 0.1844], ["H", "4a", 0.2341, 0.5439, 0.4814], ["P", "4a", 0.0532, 0.616, 0.4729], ["P", "4a", 0.1394, 0.1933, 0.6279], ["P", "4a", 0.2143, 0.3539, 0.2261], ["O", "4a", 0.0327, 0.7931, 0.845], ["O", "4a", 0.0649, 0.8287, 0.4789], ["O", "4a", 0.0761, 0.0227, 0.9713], ["O", "4a", 0.1132, 0.9819, 0.6108], ["O", "4a", 0.1072, 0.4331, 0.1587], ["O", "4a", 0.1011, 0.2189, 0.4281], ["O", "4a", 0.1338, 0.1778, 0.2614], ["O", "4a", 0.22, 0.1762, 0.8294]], "relaxed_in": "r²SCAN", "before_relaxation": {"source": "a calculated one from the Materials Project", "space_group": "P2_12_12_1", "cell": {"a": 7.253, "b": 7.344, "c": 17.743}, "sites": [["U", "4a", 0.1955, 0.021, 0.3768], ["H", "4a", 0.0142, 0.5598, 0.4003], ["H", "4a", 0.0831, 0.9333, 0.56], ["H", "4a", 0.1077, 0.6802, 0.7026], ["H", "4a", 0.2055, 0.2682, 0.5599], ["H", "4a", 0.2269, 0.4951, 0.2819], ["H", "4a", 0.2267, 0.8039, 0.1809], ["H", "4a", 0.2376, 0.5431, 0.488], ["P", "4a", 0.0586, 0.612, 0.4748], ["P", "4a", 0.1322, 0.1948, 0.6267], ["P", "4a", 0.2114, 0.3547, 0.2276], ["O", "4a", 0.0325, 0.8009, 0.8443], ["O", "4a", 0.0699, 0.8222, 0.4777], ["O", "4a", 0.0764, 0.0255, 0.9702], ["O", "4a", 0.0984, 0.9857, 0.6124], ["O", "4a", 0.1018, 0.4305, 0.1605], ["O", "4a", 0.1029, 0.2104, 0.4311], ["O", "4a", 0.132, 0.1831, 0.2652], ["O", "4a", 0.213, 0.1719, 0.8256]]}}, "values": {"formation_energy_eV_per_atom": -1.546, "energy_above_hull_meV_per_atom": 109, "cohesive_energy_eV_per_atom": 4.42, "band_gap_eV": 2.69, "gap_is_direct": true, "least_direct_gap_eV": 2.69, "density_g_per_cm3": 3.42, "volume_Å3_per_atom": 11.91, "magnetic_order": "none", "formation_energy_with_spin_orbit_eV_per_atom": -1.55, "band_gap_with_spin_orbit_eV": 2.38, "least_direct_gap_with_spin_orbit_eV": 2.38, "dimensions_of_bonding": 3, "is_polar": false, "nearest_neighbours_Å": {"H–O": 1.01, "H–P": 1.4, "P–O": 1.5, "U–O": 1.78}, "neighbours": {"U": "7 O (2 at 1.78 to 1.79 and 5 at 2.34 to 2.46 Å, the nearest two 177° apart) [distorted UO₇ pentagonal bipyramid]", "H1, H3, H4, H5, H6 and H7": "1 P at 1.40 to 1.41 Å", "H2": "1 O at 1.01 Å, facing 1 O at 1.59 Å (O–H···O 172°)", "P1, P2 and P3": "2 H at 1.40 to 1.41 Å and 2 O at 1.50 to 1.56 Å (O–P–O 115 to 116°)", "O1, O2, O3, O5 and O7": "1 P at 1.50 to 1.53 Å and 1 U at 2.34 to 2.46 Å", "O4": "1 H at 1.01 Å and 1 P at 1.56 Å", "O6 and O8": "1 U at 1.78 to 1.79 Å"}, "lowest_mixture_of_other_formulas": [{"formula": "U(HPO3)2", "space_group": "P-3m1", "share_of_atoms": 0.579, "formation_energy_eV_per_atom": -2.265, "structure_is_from": "Alexandria"}, {"formula": "(H3PO4)2·H2O", "space_group": "P2_1/c", "share_of_atoms": 0.222, "formation_energy_eV_per_atom": -1.527, "structure_is_from": "the Materials Project"}, {"formula": "PH3", "space_group": "Pnma", "share_of_atoms": 0.117, "formation_energy_eV_per_atom": -0.032, "structure_is_from": "our own calculations"}, {"formula": "H2", "share_of_atoms": 0.082}], "energy_above_that_mixture_meV_per_atom": 109}, "notes_on_the_results": {"notes": ["DFT reaches this structure both by itself and after a learned potential has taken the relaxation's first steps. No distortion of lower symmetry was looked for, except any that an order of spins or orbitals brings, so the crystal may be unstable against one.", "The formation energy is relative to α-U, H₂ molecules, black P (measured enthalpies usually start from red P or else from white P, which lies higher) and O₂ molecules.", "The relaxed crystal is itself among the listed phases, one from the Materials Project, and the Materials Project or the COD lists a sample in its space group.", "No moments survive from a start with parallel spins.", "The band gap is direct, at Γ.", "Its band edges weren't searched for again with spin–orbit coupling, so its gap with that may be too wide."]}, "run_times": {"relaxation_and_ground_state": ["The learned potential PET-OMat, first guess at the structure, which DFT may not use (76 atoms): 21 s on 4 vCPUs (AMD EPYC).", "r²SCAN single point, 3 runs (76 atoms): from 30 s (12 k-points, spin-polarised) to 30 s (60 k-points) on 16 vCPUs (AMD EPYC), summing to 90 s.", "r²SCAN single point (76 atoms, 8 k-points): 38 s on 4 vCPUs (AMD EPYC).", "r²SCAN relaxation, 2 runs (76 atoms): 1.8 min (8 k-points, 7 steps) and 4.4 min (12 k-points, 11 steps) on 16 vCPUs (AMD EPYC).", "r²SCAN single point with band energies, 2 runs (76 atoms, 12 k-points): 20 s (bands at 11 k-points) and 38 s (bands at 33 k-points) on 16 vCPUs (AMD EPYC).", "r²SCAN+SOC single point with band energies (76 atoms, 8 k-points, bands at 11 k-points): 72 s on 16 vCPUs (AMD EPYC).", "Together these used 2.7 vCPU-hours."]}}